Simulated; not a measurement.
{"material": "amorphous Zn₆₃Sn₃₇ oxide", "family": "amorphous oxide semiconductors", "design": {"base": "Sn", "second": "Zn", "second_percent": 63, "third": null, "third_percent": 0, "fourth": null, "fourth_percent": 0}, "nominal_atomic_percent": {"O": 57.81, "Sn": 15.61, "Zn": 26.58}, "method": "One cell of this glass, which learned potentials quenched from the melt and DFT then relaxed. One cell's values scatter about the glass's. Springs kept the hot anions from pairing. So fast a quench leaves more disorder than a real glass has, and the composition may really crystallise or unmix. VASP then calculated the cells in r²SCAN+rVV10 at one k-point, without spin. A cell counts as relaxed if no force is over 0.15 eV/Å. A learned potential proposes how the ions follow a strain or a field, and directions in which it slides are pinned. That can leave one cell's modulus a fifth too high. The moduli are Voigt's averages, an upper bound. Neighbours are counted within 1.32 times the cation's usual distance to its three nearest anions, and their means are over the cations. The mean bond length averages each kind of bond's median. The formation energy is from the elements' crystals and molecules, whose runs had their own cutoff and k-meshes, with no correction. The electrons' responses are plain r²SCAN's. ε∞ is from our DFT code, by perturbation theory on a 3×3×3 mesh, with the cells as VASP had relaxed them. The ions' part of κ is VASP's, with Born charges from a finite field at one k-point. The spectrum is VASP's, of independent electrons on a 3×3×3 mesh, with the empty bands raised by HSE06's shift. Tauc's line is fitted where α is 30,000 to 200,000 per cm, and no gap is given where it ends well below the cells' lowest transitions. The index is at 633 nm, from our DFT code's ε∞, with that spectrum's dispersion.", "check_against_measurements": {"summary": "Against measurements on dense films and bulk glasses of oxides and oxynitrides, this method's mean error, and its root-mean-square error in a change, were: density 1% low and 5% (45 cases); Young's modulus 18% low and 21% (29 cases); index 1% high and 3% (34 cases); dielectric constant κ 3% low and 37% (76 cases); Tauc gap 13% low and 23% (31 cases, and 1 with no value). Over amorphous materials of all sorts, they were 1% high and 2% for 50 bond lengths, and 1% high and 13% for 53 coordination numbers. No formation energy or thermal conductivity was compared. Those cases had ε∞ from VASP's finite field at one k-point, so the index and κ with our DFT code's ε∞ haven't been compared with measurements.", "properties": {"density": {"bar": "met", "least_change_taken_as_resolved": "12%"}, "Young's modulus": {"bar": "missed, with an error in a change of 21% (23% among films), against a bar of 11% and 64% for predicting no change", "least_change_taken_as_resolved": "26%"}, "refractive index": {"bar": "missed, with an error in a change of 4.1% among films, against a bar of 3.5% and 19% for predicting no change", "least_change_taken_as_resolved": "7%"}, "dielectric constant κ": {"bar": "missed, with an error in a change of 37% (45% among films), against a bar of 15% and 90% for predicting no change", "least_change_taken_as_resolved": "57%"}, "mean bond length": {"bar": "missed, with an error in a change of 2.7% among films, against a bar of 2% and 22% for predicting no change", "least_change_taken_as_resolved": "4%"}, "mean coordination number": {"bar": "missed, with an error in a change of 13% (15% among films), against a bar of 10% and 69% for predicting no change", "least_change_taken_as_resolved": "17%"}}}, "atoms_in_the_cell": {"O": 56, "Sn": 15, "Zn": 26}, "density_g_per_cm3": 6.157, "youngs_modulus_gpa": 104.69, "mean_coordination": 4.878, "mean_bond_length_angstrom": 2.025, "formation_energy_ev_per_atom": -1.652, "static_dielectric_constant": 14.646, "refractive_index": 2.194, "bulk_modulus_gpa": 108.454, "shear_modulus_gpa": 39.089, "electronic_dielectric_constant": 4.445, "hse06_gap_between_levels_at_gamma_ev": 1.824, "failures": [], "structure_from_the_learned_potential": {"cubic_cell_side_angstrom": 10.588, "positions_angstrom": {"O": [[2.065, 5.784, 6.956], [9.355, 4.936, 6.102], [1.073, 5.243, 3.985], [7.672, 7.285, 9.392], [5.462, 3.191, 3.375], [3.063, 9.033, 8.596], [6.558, 0.267, 1.854], [3.297, 5.48, 1.967], [5.361, 3.684, 0.541], [0.83, 0.83, 8.907], [7.061, 4.298, 8.172], [3.221, 0.472, 6.454], [6.954, 2.065, 9.635], [3.821, 8.7, 1.457], [0.915, 8.051, 2.494], [4.469, 3.286, 6.436], [2.416, 3.111, 0.467], [5.121, 6.494, 10.196], [10.244, 8.422, 0.07], [10.281, 4.262, 8.952], [4.217, 1.327, 9.07], [0.471, 10.276, 5.606], [5.674, 9.011, 6.836], [5.409, 6.309, 7.119], [3.968, 6.129, 4.473], [7.966, 4.785, 0.29], [6.148, 6.036, 2.169], [2.878, 2.812, 3.961], [1.583, 0.467, 0.846], [9.536, 10.582, 1.806], [4.136, 1.12, 1.51], [3.055, 8.214, 5.829], [8.389, 7.525, 6.944], [8.594, 9.032, 3.981], [9.154, 6.61, 2.9], [9.009, 2.091, 7.504], [3.94, 4.136, 8.828], [5.269, 8.529, 3.652], [8.697, 1.491, 4.34], [5.52, 9.336, 9.55], [2.58, 6.556, 10.069], [9.243, 9.947, 7.332], [0.57, 2.457, 2.79], [2.784, 10.521, 3.381], [8.434, 10.195, 9.662], [0.233, 7.302, 8.331], [0.949, 2.59, 6.176], [0.381, 5.362, 0.901], [7.11, 3.788, 5.558], [5.74, 0.513, 4.455], [0.306, 7.416, 5.438], [9.629, 2.359, 0.307], [6.091, 1.301, 7.149], [8.43, 3.651, 2.711], [6.791, 6.711, 4.986], [7.645, 8.244, 1.462]], "Sn": [[9.567, 8.506, 2.042], [5.808, 2.383, 5.152], [9.306, 1.909, 2.403], [5.013, 7.607, 5.484], [0.1, 1.0, 7.102], [9.562, 8.789, 5.705], [4.769, 10.291, 2.799], [3.813, 4.875, 0.102], [8.491, 3.497, 9.456], [3.942, 8.095, 10.136], [9.176, 8.41, 8.841], [4.523, 10.358, 7.789], [7.398, 5.59, 6.542], [2.393, 1.818, 2.214], [5.462, 2.887, 8.425]], "Zn": [[7.028, 9.684, 0.32], [9.252, 5.081, 1.694], [6.958, 6.479, 0.398], [7.734, 0.694, 8.159], [4.494, 6.982, 2.546], [7.252, 7.252, 3.216], [8.849, 2.97, 5.687], [0.661, 6.77, 10.203], [2.862, 2.266, 5.971], [6.602, 4.15, 2.087], [1.964, 9.447, 1.825], [0.634, 3.652, 10.558], [2.32, 9.884, 5.17], [0.993, 3.422, 4.425], [6.235, 7.769, 8.285], [9.925, 5.969, 4.528], [2.097, 6.539, 5.086], [5.766, 1.823, 0.753], [0.206, 5.373, 7.449], [1.46, 6.137, 2.299], [2.469, 1.342, 9.851], [2.009, 7.727, 7.539], [3.82, 5.139, 7.184], [7.528, 0.029, 3.76], [3.994, 4.412, 3.547], [10.234, 0.387, 10.49]]}}, "structure_relaxed_by_dft": {"cubic_cell_side_angstrom": 10.568, "positions_angstrom": {"O": [[2.058, 5.777, 6.93], [9.341, 4.919, 6.089], [1.064, 5.234, 3.974], [7.674, 7.248, 9.368], [5.463, 3.181, 3.348], [3.059, 9.027, 8.581], [6.566, 0.279, 1.864], [3.29, 5.464, 1.959], [5.358, 3.676, 0.497], [0.831, 0.818, 8.885], [7.044, 4.299, 8.165], [3.196, 0.485, 6.466], [6.95, 2.052, 9.62], [3.817, 8.687, 1.458], [0.907, 8.034, 2.51], [4.465, 3.289, 6.424], [2.418, 3.102, 0.473], [5.113, 6.486, 10.157], [10.227, 8.405, 0.076], [10.269, 4.26, 8.935], [4.22, 1.322, 9.07], [0.464, 10.264, 5.584], [5.67, 9.001, 6.819], [5.395, 6.303, 7.111], [3.955, 6.13, 4.456], [7.949, 4.753, 0.292], [6.124, 6.016, 2.159], [2.881, 2.813, 3.957], [1.583, 0.466, 0.844], [9.533, 10.551, 1.811], [4.138, 1.122, 1.503], [3.056, 8.21, 5.822], [8.372, 7.506, 6.926], [8.573, 9.007, 3.977], [9.123, 6.595, 2.882], [8.986, 2.098, 7.512], [3.906, 4.12, 8.804], [5.282, 8.516, 3.648], [8.67, 1.479, 4.349], [5.513, 9.321, 9.537], [2.573, 6.552, 10.049], [9.219, 9.935, 7.314], [0.561, 2.418, 2.808], [2.783, 10.507, 3.374], [8.415, 10.174, 9.645], [0.233, 7.307, 8.3], [0.934, 2.607, 6.178], [0.389, 5.349, 0.892], [7.099, 3.785, 5.551], [5.699, 0.511, 4.455], [0.308, 7.399, 5.41], [9.615, 2.347, 0.31], [6.075, 1.3, 7.138], [8.426, 3.642, 2.726], [6.775, 6.683, 4.973], [7.621, 8.229, 1.458]], "Sn": [[9.542, 8.488, 2.044], [5.797, 2.388, 5.135], [9.276, 1.892, 2.403], [5.007, 7.595, 5.476], [0.092, 1.002, 7.087], [9.546, 8.766, 5.696], [4.762, 10.269, 2.786], [3.801, 4.869, 0.093], [8.485, 3.473, 9.426], [3.931, 8.086, 10.118], [9.158, 8.4, 8.827], [4.523, 10.349, 7.776], [7.388, 5.581, 6.535], [2.392, 1.815, 2.21], [5.451, 2.889, 8.431]], "Zn": [[7.008, 9.67, 0.324], [9.244, 5.065, 1.685], [6.946, 6.455, 0.392], [7.708, 0.683, 8.143], [4.478, 6.977, 2.535], [7.218, 7.243, 3.208], [8.84, 2.965, 5.672], [0.653, 6.747, 10.164], [2.851, 2.281, 5.968], [6.608, 4.14, 2.062], [1.946, 9.425, 1.829], [0.637, 3.634, 10.54], [2.32, 9.881, 5.16], [0.987, 3.416, 4.415], [6.222, 7.752, 8.281], [9.888, 5.947, 4.508], [2.088, 6.542, 5.059], [5.77, 1.816, 0.749], [0.215, 5.351, 7.422], [1.459, 6.122, 2.29], [2.468, 1.333, 9.829], [2.01, 7.721, 7.522], [3.808, 5.125, 7.159], [7.494, 0.015, 3.786], [4.001, 4.413, 3.537], [10.223, 0.373, 10.475]]}}, "run_times": ["r²SCAN response to a field in our DFT code, 4 runs (97 to 102 atoms): 26 to 31 s each on one H100."]}